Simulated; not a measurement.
{"formula": "Ba2Sn", "space_group": "Pnma", "property": "point defect", "of": {"defect": "B on Sn's site"}, "method": {"name": "HSE06 supercell at one k-point, with the atoms held where r²SCAN left them after a search in PBEsol, and corrected for its size", "program": "VASP 6.6.1, with our DFT code for the band gap and the permittivities, and pydefect 0.10.1 for the correction"}, "notes": ["Charges from +3 to −1 were calculated, in a supercell of 48 atoms whose images lie 13.8 Å apart. There, at one mean-value k-point, away from Γ, VASP relaxed 21 defect structures with PBEsol, and then, with r²SCAN, the best at each charge that the defect held. A relaxation stops, often at its first step in the second functional, once it is predicted to gain under 4 meV more in the first or 8 meV in the second, and that gain is counted. One that runs out of steps may have up to 50 meV left. The size correction (after Kumagai and Oba) uses a static permittivity of 23 to 30 by axis, from our DFT code's perturbation theory with r²SCAN. That functional gives this crystal a direct gap of only 0.25 eV, so the permittivity is a rough one, from a coarse k-mesh that avoids the points of high symmetry.", "VASP then ran HSE06 on four of the defect's structures and on the perfect cell, with the atoms held. Those are the states that were stable in r²SCAN or might become so, and the hybrid hasn't tested any other charge. The valence-band top is the perfect cell's highest level, moved by r²SCAN's step from its k-point to the true top, and the gap of 0.4 eV is HSE06's by our DFT code. These values leave out spin–orbit coupling, which hardly changes the ground state's gap."], "caution": "Some of these results are doubtful; see the notes after them.", "values": {"host_band_gap_eV": 0.36, "stable_charges": null, "transition_levels": [{"charges": "+2/+1", "above_valence_band_eV": 0.04, "below_conduction_band_eV": 0.32}, {"charges": "+1/-1", "above_valence_band_eV": null, "below_conduction_band_eV": null}]}, "structure": {"cell": {"a": 8.816, "b": 5.672, "c": 10.656}, "sites": [["Ba", "4c", 0.0202, 0.25, 0.178], ["Ba", "4c", 0.1533, 0.25, 0.5795], ["Sn", "4c", 0.2491, 0.25, 0.8975]], "relaxed_in": "r²SCAN", "starting_structure": "a calculated one from the Materials Project"}, "ground_state": {"method": "r²SCAN", "program": "our DFT code", "energy_above_hull_meV_per_atom": 0, "magnetic_order": "none"}, "notes_on_the_results": {"notes": ["As the Fermi level rises through the gap, the defect's charge seems to go from +2 to +1, then −1. (+2/+1) lies 0.04 eV above the valence-band top and 0.32 eV below the conduction-band bottom. (+1/−1) isn't settled: at a charge of 0, a further electron may well be held like the one before it, but this method can't show by how much. Whatever that state's energy, the charges +1 and −1 cross 0.26 eV above the valence-band top and 0.11 eV below the conduction-band bottom, so the donor level is at least that deep. The charge of −1 may not be stable at all, since the state at a charge of 0 may lie lower.", "Counting from the valence-band top, the study from r²SCAN's energies, in the same gap, has (+2/+1) at 0.02 eV; (+1/−1) unsettled at 0.30 eV.", "At a charge of −1, it has 7 Ba at 3.10 to 3.70 Å, where Sn had 9 Ba at 3.49 to 4.20 Å (of which 2 Ba are now 4.62 Å away), and lies 0.3 Å off the site. At a charge of +1, with two unpaired electrons and 60% of the atoms' spin on one B, it has 5 Ba at 3.11 to 3.53 Å, where Sn had 9 Ba at 3.49 to 4.20 Å (of which 4 Ba are now 4.05 to 4.65 Å away), and lies 0.4 Å off the site. At a charge of +2, with one unpaired electron and 37% of the atoms' spin on one B, it has 1 Sn at 2.22 Å and 4 Ba at 3.05 to 3.36 Å, where Sn had 9 Ba at 3.49 to 4.20 Å (of which 5 Ba are now 5.83 to 6.23 Å away), and lies 3.9 Å off the site.", "At a charge of +1 at least one starting structure didn't settle, or rearranged the whole cell, and is left out. That near the valence-band top, and at so high a charge, (+2/+1) may not lie in the gap at all, given the error of the correction for the cell's size.", "These further numbers aren't settled. By HSE06's own states, at +2, +1, 0 and −1, (+1/0) lies 0.10 eV inside the conduction band. The energy of so spread an electron depends on the cell. At its one k-point, the perfect crystal's lowest empty level lies 0.38 eV above the conduction-band bottom, and the electron gains up to 0.06 eV by exchange with itself.", "Each charge's spin was chosen at a k-point that splits degenerate levels, and in PBEsol unless another came close there, so a higher one may be the true one. At a charge of +2 it has moved so far that it is really an interstitial beside a vacancy. Only the nearest neighbours are listed, so longer bonds may be left out.", "The remaining notes are on the crystal's structure and ground state.", "In r²SCAN, a gap as narrow as this crystal's is often half the real one, or less."], "on_the_method": {"known_error": "Only two deep acceptors' levels were checked, which were 0.06 and 0.13 eV deeper than measured."}}, "run_times": {"this_property": ["Our DFT code, r²SCAN single point, 2 runs (12 atoms): 11 s (24 k-points) and 22 s (90 k-points) on 4 vCPUs (AMD EPYC).", "Our DFT code, HSE06 single point with band energies, 2 runs (12 atoms, 45 k-points): 2.4 min (bands at 3 k-points) and 3.1 min (bands at 7 k-points) on 32 vCPUs (AMD EPYC).", "Our DFT code, r²SCAN single point with band energies (12 atoms, 54 k-points, bands at 4 k-points): 16 s on 4 vCPUs (AMD EPYC).", "Our DFT code, r²SCAN DFPT permittivity and Born charges with their ground state (12 atoms, 16 k-points): 3.3 min on 16 vCPUs (AMD EPYC).", "Our DFT code, r²SCAN DFPT Γ-point phonons with their ground state (12 atoms, 16 k-points): 5.2 min on 16 vCPUs (AMD EPYC).", "pydefect, finite-size charge corrections, 26 runs: 2 to 3 s each on 4 vCPUs, summing to 56 s.", "Its runs, timed or not, include those on the perfect crystal, and the semilocal search for the defect's structures."]}}